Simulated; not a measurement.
{"formula": "Au5Sn6", "space_group": "C2/m", "property": "optical response and colour of a metal", "method": {"name": "r²SCAN", "program": "dft", "known_error": "In our tests on 21 metals, its reflectance near 633 nm missed the measured one by 4 percentage points in the median, but by 19 to 28 in copper, TiN and AuAl₂, and in an earlier test by 38 in VN."}, "notes": ["The spectrum is that of independent particles, without local fields or spin–orbit coupling. The free electrons' damping isn't calculated, but taken as 0.1 eV. The transitions between bands are smeared by 0.1 eV, and their lifetimes, which would smooth peaks and dips, are left out.", "A reflectance is a flat surface's at normal incidence, and the colour is that of its mirror reflection in daylight. They and ε are means over polarisations. The film is free-standing and has that mean ε, and the sunlight is AM1.5G. The sphere is far smaller than the wavelength, and a value for a range is a mean over photon energy.", "r²SCAN puts the filled d bands of Au too high, so any transitions from them begin too low, in a true metal by some tenths of an eV.", "The lowest plasmon is taken as the first energy at which ε₁ rises through zero with an ε₂ under 2, or under 5 if that zero is sharp. The strongest peak of energy loss can lie far higher. Over 8 eV ε₁ often grazes zero, so the plasmon can be many eV wide, and another zero could have counted. Its energy hasn't been tested against measurement."], "structure": {"cell": {"a": 6.665, "b": 11.567, "c": 7.487, "beta": 107.37}, "sites": [["Au", "2a", 0, 0, 0], ["Au", "4g", 0, 0.3694, 0], ["Au", "4h", 0, 0.185, 0.5], ["Sn", "4i", 0.2006, 0, 0.7237], ["Sn", "8j", 0.2155, 0.1855, 0.2183]], "relaxed_in": "r²SCAN", "starting_structure": "a calculated one from the Alexandria database"}, "values": {"unscreened_plasma_energy_of_free_electrons_eV": 4.79, "least_unscreened_plasma_energy_over_polarisations_eV": 4.4, "polarisation_of_plasmon_and_onset": "in the direction in which the crystal conducts best", "lowest_plasmon_eV": 10.57, "interband_onset_eV": null, "reflectance_percent": {"450 nm": 74, "550 nm": 76, "633 nm": 76, "650 nm": 76}, "permittivity_at_633_nm": {"ε1": -23, "ε2": 24}, "interband_ε2": {"0.5 eV": 151, "0.75 eV": 102, "1 eV": 64, "1.25 eV": 51, "1.5 eV": 37, "2 eV": 22, "3 eV": 9.5, "5 eV": 3.3}, "plasmonic_quality_−ε1/ε2_at_633_nm": 0.97, "colour_CIELAB": {"L*": 90, "a*": 0, "b*": 1, "C*": 1}, "sunlight_absorbed_by_an_opaque_piece_percent": 22, "daylight_through_a_10_nm_film_percent": 18, "width_of_hyperbolic_range_eV": 0.0, "absorption_of_a_small_sphere_in_water_um2_per_um3": {"400 to 700 nm": 11, "700 to 1350 nm": 2.4}, "mean_interband_ε2_from_800_to_2500_nm": 75}, "ground_state": {"method": "r²SCAN", "program": "dft", "energy_above_hull_meV_per_atom": 76, "magnetic_order": "none"}, "notes_on_the_results": {"notes": ["The free electrons' plasma energy is 4.79 eV (5.4 at 36° from a, 4.4 at 18° from c and 4.4 along b). The plasmon is given for light polarised in the direction in which the crystal conducts best. With the transitions between bands, the lowest plasmon lies at 10.57 eV, where that polarisation's ε₁ rises through zero and ε₂, with the free electrons' part, is 1.0.", "For light polarised in the direction in which the crystal conducts best, the ε₂ of the transitions between bands is already over 1 at 0.3 eV, the lowest energy that is looked at, so no onset is given. A clear window, in which it stays under 1 just above the plasmon, is looked for only where the plasmon lies under 5 eV.", "At 633 nm, by axis, ε is −30 + 22i at 51° from a, −22 + 25i along b and −17 + 24i at 34° from c. Depending on the polarisation, the reflectance runs from 71 to 82%, a contrast of 10 points by the unrounded values.", "The absorption of a small sphere of it in water has no strong, clear peak between 0.5 and 5 eV, but rises to 162 μm² per μm³ by 5 eV. The sphere's plasmon needs ε₁ near −3.5 and a small ε₂."]}, "run_times": {"this_property": ["r²SCAN single point with independent-particle optics (11 atoms, 245 k-points, 169 bands, k·p interpolation between the k-points): 61 s on 16 vCPUs (AMD EPYC)."]}}